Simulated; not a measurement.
{"material": "amorphous Hf₀.₅Sc₀.₅O₁.₅N₀.₁₇ on monolayer MoTe₂", "family": "amorphous insulators on monolayer channels", "design": {"channel": "MoTe2", "host": "Hf", "guest": "Sc", "share": 0.5, "nitrogen": 0.1}, "what": "one periodic stack of partly crystallised Hf₀.₅Sc₀.₅O₁.₅N₀.₁₇ and monolayer MoTe₂, with two interfaces", "formula": "Hf27Mo12Sc27H8N9O85Te24", "method": "A stack is periodic, with one perfect trigonal prismatic sheet of 12 formula units between the two faces of a film of the insulator. The film was melted and quenched alone by the learned potential PET-MAD, with every mass set to 25 u, and four hydrogens on each face, which extra anions balance (two H₂O in an oxide). Restraints kept it within 21 Å, the anions apart, and each hydrogen on an anion near its face. That potential, with D3's dispersion, laid the sheet on the film and set the stack's height. Then r²SCAN+rVV10 relaxed its atoms for up to about eight steps at Γ, and r²SCAN at one other k-point lined up the sheet and the film's middle by the potentials at their atoms. The insulator's edges are medians over 6 cells of the glass alone, which PET-MAD quenched and r²SCAN relaxed. They are from PBE0 with 1/ε∞ of exact exchange, in one snapshot of PET-MAD's zero-point and 300 K vibrations. The sheet is cut from the 2H crystal, as r²SCAN+rVV10 relaxes that. Its edges are the free sheet's in HSE06, each moved as spin–orbit coupling moves r²SCAN's. The code is our DFT code, but for the crystal, the spin–orbit shifts and the glass's ε∞, which are VASP's.", "check_against_measurements": {"summary": "This method failed its check, against 20 barriers for holes by photoemission on MoS₂ and WS₂ of one or more layers. A change of insulator was 1.31 eV off (root mean square), where 0.5 was allowed and predicting no change gives 1.28. The values were 1.0 eV off, and the worst, one each of TiO₂ and ZnO, 2.5 eV. Three changes of channel on silica were 0.95 eV off, against 0.57. Six conduction edges by internal photoemission were from 0.4 eV too low to 1.4 eV too high. These figures are from before hydrogen was tethered to the anions in the melt. The channel's gap, which the barrier for electrons subtracts, is unchecked, as are the density, the permittivity and the bonds.", "properties": {}}, "caveats": ["The barriers rest on the dipoles of the film's faces, which the potential and the assumed amount of hydrogen set, and the standard errors leave that out. The potential feels no long-range field, and nothing keeps a film unpolarised. So a stack's barriers are for the film's middle, between faces whose own can differ by 2 eV. An insulator that is grown on a sheet may meet it quite differently, and its screening of the sheet's gap isn't included.", "A stack has a gap if r²SCAN gives it over 0.3 eV at its one k-point. The others are averaged in, and the mean is unsound if they are the majority.", "By our own rule, a cell is partly crystallised if its cations' strongest Bragg peak is over half a perfect crystal's. Glassy ones have 0.15 to 0.4 of it, and some lie between.", "The hybrid's gaps of these glasses can miss those of real films by about 2 eV either way. Silica's is 9.9 eV against a measured 8.9 (Afanas'ev and Stesmans, 2000).", "The quick quench leaves defects in some films, such as molecules of water, or silicon with under four anions."], "this_stack": {"electron_barrier_ev": 2.162, "hole_barrier_ev": 1.52, "r2scan_gap_at_one_k_point_ev": 1.493}, "mean_of_all_stacks": {"electron_barrier_ev": 1.89, "hole_barrier_ev": 1.794, "percent_with_a_gap": 100.0}, "partly_crystallised": true, "strongest_bragg_peak_of_the_cations": 0.519, "closest_pair_across_without_hydrogen": {"atoms": "Te–O", "angstrom": 2.79}, "hydrogens_on_no_anion": 0, "oxygens_with_two_or_more_hydrogens": 0, "quench_ps": 13.8, "structure_from_learned_potential": {"lattice_angstrom": [[12.271, 0.0, 0.0], [-6.135, 10.627, 0.0], [0.0, 0.0, 23.896]], "sites_fractional": [["Mo", 0.2016, 0.6987, 0.072], ["Te", 0.8691, 0.3642, 0.9957], ["Te", 0.8691, 0.3637, 0.1466], ["Mo", 0.3669, 0.0289, 0.0719], ["Te", 0.0356, 0.699, 0.9964], ["Te", 0.0346, 0.698, 0.1471], ["Mo", 0.2037, 0.1992, 0.0703], ["Te", 0.8662, 0.864, 0.998], ["Te", 0.8693, 0.8667, 0.1476], ["Mo", 0.3682, 0.534, 0.0735], ["Te", 0.0356, 0.1982, 0.9954], ["Te", 0.0397, 0.1993, 0.145], ["Mo", 0.5351, 0.8645, 0.0718], ["Te", 0.2025, 0.5325, 0.997], ["Te", 0.2002, 0.5324, 0.1476], ["Mo", 0.5352, 0.3652, 0.0722], ["Te", 0.2014, 0.0293, 0.9966], ["Te", 0.2022, 0.0325, 0.1465], ["Mo", 0.7013, 0.6979, 0.073], ["Te", 0.3706, 0.3716, 0.9983], ["Te", 0.3679, 0.3644, 0.1471], ["Mo", 0.8699, 0.0331, 0.0717], ["Te", 0.5349, 0.6978, 0.9975], ["Te", 0.5356, 0.699, 0.1481], ["Mo", 0.7028, 0.1984, 0.0712], ["Te", 0.368, 0.8627, 0.9964], ["Te", 0.3684, 0.8642, 0.147], ["Mo", 0.8693, 0.531, 0.0717], ["Te", 0.5326, 0.1956, 0.9976], ["Te", 0.5349, 0.1971, 0.1464], ["Mo", 0.0347, 0.8649, 0.0724], ["Te", 0.702, 0.5315, 0.997], ["Te", 0.7027, 0.5306, 0.1469], ["Mo", 0.0361, 0.3649, 0.0712], ["Te", 0.7022, 0.0309, 0.9964], ["Te", 0.7024, 0.0328, 0.1459], ["O", 0.0957, 0.2293, 0.5435], ["Sc", 0.4153, 0.2742, 0.4998], ["Sc", 0.4601, 0.6451, 0.576], ["O", 0.035, 0.9062, 0.5419], ["Hf", 0.24, 0.6955, 0.6508], ["Hf", 0.214, 0.9257, 0.7197], ["O", 0.3686, 0.3888, 0.7608], ["O", 0.0257, 0.9107, 0.8755], ["O", 0.1034, 0.6607, 0.4448], ["Sc", 0.7188, 0.0687, 0.7841], ["Hf", 0.9924, 0.2739, 0.3035], ["Sc", 0.8955, 0.587, 0.6574], ["Sc", 0.8527, 0.0604, 0.4316], ["O", 0.9345, 0.0163, 0.6215], ["Hf", 0.714, 0.5722, 0.5099], ["Hf", 0.3469, 0.8538, 0.3613], ["N", 0.3732, 0.2469, 0.8819], ["O", 0.0519, 0.0845, 0.4204], ["Hf", 0.7999, 0.3445, 0.8078], ["O", 0.4191, 0.6199, 0.2857], ["Sc", 0.8729, 0.433, 0.5411], ["O", 0.1798, 0.388, 0.2659], ["Sc", 0.0258, 0.7654, 0.4808], ["Hf", 0.9948, 0.2545, 0.8045], ["O", 0.5024, 0.6493, 0.4012], ["O", 0.6747, 0.3245, 0.8755], ["Hf", 0.1954, 0.2399, 0.3789], ["Sc", 0.0622, 0.177, 0.6663], ["O", 0.7196, 0.387, 0.4802], ["O", 0.877, 0.5374, 0.8226], ["O", 0.7081, 0.7973, 0.6759], ["O", 0.2016, 0.7417, 0.7312], ["N", 0.6437, 0.6729, 0.5566], ["O", 0.6618, 0.2235, 0.3939], ["O", 0.054, 0.0496, 0.7204], ["O", 0.5993, 0.1359, 0.8027], ["O", 0.5251, 0.8634, 0.3551], ["Sc", 0.0487, 0.6243, 0.3655], ["O", 0.8498, 0.4117, 0.6293], ["O", 0.5699, 0.8853, 0.7641], ["O", 0.984, 0.2713, 0.6226], ["Sc", 0.6361, 0.1723, 0.4829], ["Hf", 0.2838, 0.2287, 0.8085], ["O", 0.7324, 0.865, 0.4058], ["O", 0.2385, 0.6674, 0.3459], ["O", 0.8429, 0.2474, 0.743], ["N", 0.5989, 0.1323, 0.6593], ["O", 0.5031, 0.28, 0.5706], ["O", 0.4731, 0.8113, 0.6339], ["O", 0.2717, 0.1247, 0.5481], ["O", 0.0411, 0.4414, 0.5308], ["O", 0.9066, 0.0131, 0.5071], ["Hf", 0.3098, 0.4719, 0.7043], ["Hf", 0.6713, 0.6276, 0.6382], ["Hf", 0.57, 0.7383, 0.3217], ["Sc", 0.3644, 0.8014, 0.7817], ["O", 0.5179, 0.4598, 0.4689], ["Sc", 0.5527, 0.5022, 0.3785], ["O", 0.3237, 0.0989, 0.6868], ["O", 0.4695, 0.0374, 0.3358], ["O", 0.9748, 0.5318, 0.7192], ["Sc", 0.8428, 0.8562, 0.5557], ["O", 0.1905, 0.8581, 0.3387], ["Hf", 0.7528, 0.4147, 0.396], ["Sc", 0.9053, 0.8853, 0.6827], ["O", 0.4526, 0.1574, 0.4548], ["Sc", 0.3288, 0.9794, 0.4944], ["O", 0.8605, 0.5424, 0.3298], ["O", 0.4932, 0.0278, 0.5354], ["Hf", 0.5649, 0.9967, 0.6029], ["Sc", 0.0262, 0.382, 0.4467], ["O", 0.244, 0.3069, 0.6436], ["Sc", 0.2612, 0.5197, 0.3291], ["O", 0.0877, 0.3109, 0.7289], ["Sc", 0.3536, 0.2233, 0.6266], ["Hf", 0.2532, 0.6923, 0.4912], ["N", 0.3535, 0.6484, 0.7336], ["O", 0.264, 0.2706, 0.461], ["O", 0.5187, 0.3152, 0.6762], ["Hf", 0.1585, 0.406, 0.5774], ["O", 0.8664, 0.7484, 0.6177], ["O", 0.7267, 0.5671, 0.4183], ["O", 0.6995, 0.8809, 0.2692], ["Sc", 0.8854, 0.016, 0.2967], ["O", 0.3873, 0.9661, 0.7526], ["N", 0.1098, 0.1904, 0.8337], ["Hf", 0.0078, 0.0054, 0.802], ["O", 0.2748, 0.6402, 0.5726], ["Hf", 0.8138, 0.7578, 0.3926], ["Sc", 0.8899, 0.1386, 0.5593], ["O", 0.8638, 0.8373, 0.7706], ["Sc", 0.5503, 0.8312, 0.4402], ["O", 0.2209, 0.5219, 0.452], ["Hf", 0.6502, 0.3048, 0.6195], ["O", 0.8886, 0.2168, 0.4777], ["O", 0.8776, 0.0606, 0.7878], ["O", 0.1706, 0.964, 0.4507], ["O", 0.9289, 0.4452, 0.4059], ["Sc", 0.9677, 0.3738, 0.6868], ["O", 0.0737, 0.1586, 0.3124], ["O", 0.1722, 0.4924, 0.6548], ["O", 0.3494, 0.4247, 0.3744], ["O", 0.102, 0.344, 0.3777], ["O", 0.6804, 0.3414, 0.7483], ["O", 0.2704, 0.8758, 0.6405], ["O", 0.8343, 0.7576, 0.4803], ["O", 0.5752, 0.3624, 0.3539], ["Hf", 0.3758, 0.5093, 0.4601], ["O", 0.6489, 0.5598, 0.8162], ["N", 0.4818, 0.5741, 0.6609], ["O", 0.9034, 0.1535, 0.2433], ["O", 0.1965, 0.8128, 0.5289], ["O", 0.8249, 0.2066, 0.8463], ["O", 0.6777, 0.6573, 0.3313], ["O", 0.2214, 0.7398, 0.8395], ["O", 0.05, 0.8435, 0.68], ["O", 0.7101, 0.499, 0.5947], ["O", 0.0693, 0.6555, 0.6208], ["O", 0.0372, 0.4682, 0.3016], ["O", 0.3608, 0.9973, 0.8773], ["Hf", 0.5351, 0.759, 0.7016], ["O", 0.4553, 0.2353, 0.7881], ["Sc", 0.6534, 0.0688, 0.3608], ["O", 0.6582, 0.0254, 0.4428], ["O", 0.4401, 0.694, 0.4954], ["O", 0.2743, 0.1312, 0.357], ["Hf", 0.509, 0.15, 0.7273], ["Sc", 0.4616, 0.1785, 0.3698], ["Hf", 0.1074, 0.0868, 0.5039], ["Hf", 0.1121, 0.9507, 0.3706], ["Sc", 0.5757, 0.425, 0.7464], ["N", 0.7538, 0.5873, 0.7119], ["Hf", 0.0647, 0.6137, 0.7921], ["Hf", 0.4873, 0.1712, 0.8618], ["O", 0.7233, 0.2431, 0.556], ["O", 0.3385, 0.4669, 0.5446], ["O", 0.0148, 0.4318, 0.8154], ["Hf", 0.832, 0.6648, 0.7854], ["O", 0.8989, 0.6043, 0.5224], ["N", 0.37, 0.854, 0.4444], ["O", 0.7129, 0.9996, 0.5753], ["O", 0.9361, 0.8967, 0.3364], ["Sc", 0.1036, 0.8299, 0.6009], ["O", 0.0354, 0.7652, 0.7943], ["O", 0.9838, 0.7607, 0.398], ["O", 0.1988, 0.0233, 0.7945], ["Sc", 0.1834, 0.8877, 0.8546], ["N", 0.8411, 0.1245, 0.3509], ["H", 0.6762, 0.9132, 0.2371], ["H", 0.2207, 0.3452, 0.2506], ["H", 0.823, 0.5782, 0.3062], ["H", 0.046, 0.5021, 0.2644], ["H", 0.3156, 0.2233, 0.9155], ["H", 0.6928, 0.4016, 0.8938], ["H", 0.6108, 0.5548, 0.8518], ["H", 0.0111, 0.9376, 0.9112]]}, "structure_after_r2scan": {"lattice_angstrom": [[12.271, 0.0, 0.0], [-6.135, 10.627, 0.0], [0.0, 0.0, 23.896]], "sites_fractional": [["Mo", 0.2183, 0.7163, 0.0753], ["Te", 0.8859, 0.384, 0.9991], ["Te", 0.8853, 0.3828, 0.1496], ["Mo", 0.3829, 0.0467, 0.0749], ["Te", 0.0523, 0.7177, 0.9998], ["Te", 0.0509, 0.7159, 0.1507], ["Mo", 0.2211, 0.2173, 0.0733], ["Te", 0.8831, 0.8837, 0.0024], ["Te", 0.8856, 0.8859, 0.1505], ["Mo", 0.3827, 0.5524, 0.0764], ["Te", 0.053, 0.2179, 0.9985], ["Te", 0.056, 0.218, 0.1486], ["Mo", 0.5525, 0.8844, 0.0747], ["Te", 0.2187, 0.5516, 0.9991], ["Te", 0.2162, 0.5509, 0.1516], ["Mo", 0.5521, 0.3851, 0.0747], ["Te", 0.2168, 0.0464, 0.9999], ["Te", 0.2191, 0.0512, 0.1505], ["Mo", 0.7174, 0.7148, 0.0759], ["Te", 0.387, 0.3911, 0.0009], ["Te", 0.3847, 0.3837, 0.1503], ["Mo", 0.8855, 0.0534, 0.075], ["Te", 0.5511, 0.7164, 0.0004], ["Te", 0.5509, 0.717, 0.1503], ["Mo", 0.7183, 0.2163, 0.0741], ["Te", 0.3849, 0.8811, 0.9996], ["Te", 0.3854, 0.8825, 0.1508], ["Mo", 0.8843, 0.55, 0.0747], ["Te", 0.5484, 0.2141, 0.0003], ["Te", 0.5508, 0.2161, 0.1494], ["Mo", 0.0518, 0.8835, 0.0759], ["Te", 0.7185, 0.5504, 0.9993], ["Te", 0.7184, 0.5489, 0.151], ["Mo", 0.0535, 0.3848, 0.0745], ["Te", 0.7186, 0.0506, 0.9986], ["Te", 0.7182, 0.0515, 0.1498], ["O", 0.0829, 0.2261, 0.5378], ["Sc", 0.41, 0.2556, 0.5002], ["Sc", 0.4556, 0.639, 0.5751], ["O", 0.0341, 0.8988, 0.5415], ["Hf", 0.2482, 0.7001, 0.6494], ["Hf", 0.1878, 0.9345, 0.7278], ["O", 0.3617, 0.3968, 0.7637], ["O", 0.0198, 0.9087, 0.8748], ["O", 0.0952, 0.6441, 0.4459], ["Sc", 0.7169, 0.0835, 0.7758], ["Hf", 0.9861, 0.2607, 0.3048], ["Sc", 0.9096, 0.6084, 0.6481], ["Sc", 0.8415, 0.0418, 0.4334], ["O", 0.9281, 0.0207, 0.6255], ["Hf", 0.7055, 0.5592, 0.5099], ["Hf", 0.3434, 0.833, 0.3549], ["N", 0.3807, 0.262, 0.8854], ["O", 0.0411, 0.0693, 0.4218], ["Hf", 0.8023, 0.3594, 0.8035], ["O", 0.419, 0.6023, 0.2862], ["Sc", 0.8702, 0.4239, 0.539], ["O", 0.1751, 0.3784, 0.2688], ["Sc", 0.0243, 0.754, 0.4828], ["Hf", 0.9928, 0.264, 0.8036], ["O", 0.4953, 0.6317, 0.399], ["O", 0.6781, 0.3349, 0.8727], ["Hf", 0.1874, 0.2209, 0.38], ["Sc", 0.0559, 0.1767, 0.6724], ["O", 0.7169, 0.3734, 0.4794], ["O", 0.883, 0.555, 0.8195], ["O", 0.703, 0.7948, 0.675], ["O", 0.2014, 0.7599, 0.7255], ["N", 0.6397, 0.6674, 0.5544], ["O", 0.659, 0.2075, 0.3932], ["O", 0.0601, 0.0405, 0.7226], ["O", 0.5908, 0.1382, 0.7998], ["O", 0.5232, 0.8476, 0.3511], ["Sc", 0.0413, 0.6079, 0.3662], ["O", 0.855, 0.4238, 0.6269], ["O", 0.5619, 0.8967, 0.7563], ["O", 0.9808, 0.2681, 0.624], ["Sc", 0.6568, 0.1613, 0.4849], ["Hf", 0.2821, 0.2424, 0.8146], ["O", 0.7276, 0.8467, 0.404], ["O", 0.2278, 0.6451, 0.3434], ["O", 0.8407, 0.2611, 0.7385], ["N", 0.5826, 0.1299, 0.6606], ["O", 0.498, 0.2727, 0.5719], ["O", 0.4696, 0.7965, 0.6301], ["O", 0.2596, 0.1188, 0.5534], ["O", 0.0405, 0.4359, 0.529], ["O", 0.8951, 0.0033, 0.5108], ["Hf", 0.3013, 0.4745, 0.7052], ["Hf", 0.6645, 0.6228, 0.6381], ["Hf", 0.5714, 0.7233, 0.32], ["Sc", 0.3609, 0.8147, 0.7767], ["O", 0.5119, 0.4434, 0.4697], ["Sc", 0.5476, 0.4861, 0.3787], ["O", 0.308, 0.0955, 0.6849], ["O", 0.4642, 0.0204, 0.3336], ["O", 0.9805, 0.5478, 0.7138], ["Sc", 0.8391, 0.839, 0.5515], ["O", 0.187, 0.8411, 0.337], ["Hf", 0.7471, 0.3982, 0.3964], ["Sc", 0.9004, 0.8828, 0.6807], ["O", 0.4418, 0.1453, 0.4498], ["Sc", 0.3359, 0.9628, 0.4813], ["O", 0.8533, 0.5305, 0.3313], ["O", 0.4926, 0.0263, 0.5299], ["Hf", 0.5295, 0.9862, 0.6051], ["Sc", 0.0177, 0.3609, 0.4484], ["O", 0.2314, 0.3052, 0.6433], ["Sc", 0.2642, 0.505, 0.3324], ["O", 0.0896, 0.3185, 0.7293], ["Sc", 0.3486, 0.2271, 0.6266], ["Hf", 0.2467, 0.6739, 0.4895], ["N", 0.3446, 0.6552, 0.7299], ["O", 0.2566, 0.2524, 0.4623], ["O", 0.5094, 0.3158, 0.6771], ["Hf", 0.1548, 0.3977, 0.5778], ["O", 0.8551, 0.7449, 0.6184], ["O", 0.7204, 0.5522, 0.4191], ["O", 0.7025, 0.8664, 0.2685], ["Sc", 0.8872, 0.0031, 0.2968], ["O", 0.3638, 0.9765, 0.7594], ["N", 0.1022, 0.1968, 0.836], ["Hf", 0.0025, 0.0111, 0.8036], ["O", 0.2704, 0.6285, 0.5707], ["Hf", 0.8122, 0.7416, 0.3916], ["Sc", 0.8732, 0.1225, 0.5667], ["O", 0.856, 0.8453, 0.7704], ["Sc", 0.5427, 0.8115, 0.4371], ["O", 0.216, 0.5046, 0.4492], ["Hf", 0.6491, 0.3066, 0.621], ["O", 0.8596, 0.2017, 0.4802], ["O", 0.8815, 0.076, 0.7787], ["O", 0.1684, 0.9512, 0.4492], ["O", 0.9246, 0.4294, 0.4072], ["Sc", 0.9696, 0.3861, 0.6833], ["O", 0.0718, 0.145, 0.3118], ["O", 0.1662, 0.4938, 0.6538], ["O", 0.3447, 0.4044, 0.3756], ["O", 0.095, 0.3255, 0.3792], ["O", 0.675, 0.3473, 0.7473], ["O", 0.3167, 0.8887, 0.6302], ["O", 0.8325, 0.7457, 0.4789], ["O", 0.5722, 0.3487, 0.3531], ["Hf", 0.37, 0.4922, 0.4612], ["O", 0.6445, 0.5655, 0.8145], ["N", 0.4751, 0.5698, 0.6618], ["O", 0.9024, 0.1413, 0.2434], ["O", 0.205, 0.8089, 0.5239], ["O", 0.8213, 0.2163, 0.8409], ["O", 0.6759, 0.6404, 0.3307], ["O", 0.2197, 0.7544, 0.8361], ["O", 0.0602, 0.8581, 0.6676], ["O", 0.6978, 0.4936, 0.5941], ["O", 0.0876, 0.6822, 0.6174], ["O", 0.0117, 0.4438, 0.3015], ["O", 0.3631, 0.0127, 0.8838], ["Hf", 0.5327, 0.7587, 0.6999], ["O", 0.4492, 0.2447, 0.7887], ["Sc", 0.6473, 0.0523, 0.3593], ["O", 0.6516, 0.0042, 0.4407], ["O", 0.4326, 0.6778, 0.4932], ["O", 0.2676, 0.1143, 0.3559], ["Hf", 0.4911, 0.1504, 0.7263], ["Sc", 0.457, 0.1644, 0.3666], ["Hf", 0.1011, 0.0814, 0.5052], ["Hf", 0.1103, 0.9336, 0.3699], ["Sc", 0.5697, 0.4291, 0.7457], ["N", 0.7544, 0.5934, 0.7109], ["Hf", 0.0655, 0.6288, 0.7865], ["Hf", 0.491, 0.1819, 0.8605], ["O", 0.7212, 0.2456, 0.56], ["O", 0.3339, 0.4548, 0.5453], ["O", 0.0144, 0.4449, 0.809], ["Hf", 0.8266, 0.6732, 0.7835], ["O", 0.8914, 0.5947, 0.5258], ["N", 0.3664, 0.8317, 0.4378], ["O", 0.6908, 0.0045, 0.5804], ["O", 0.9346, 0.8807, 0.3357], ["Sc", 0.1542, 0.8686, 0.5964], ["O", 0.04, 0.788, 0.7854], ["O", 0.9817, 0.745, 0.399], ["O", 0.1968, 0.0405, 0.8019], ["Sc", 0.1914, 0.9032, 0.8573], ["N", 0.8375, 0.1082, 0.3517], ["H", 0.6788, 0.9052, 0.2393], ["H", 0.2136, 0.3324, 0.2542], ["H", 0.8125, 0.5652, 0.3089], ["H", 0.0234, 0.4787, 0.2644], ["H", 0.3264, 0.2277, 0.9203], ["H", 0.7005, 0.4082, 0.8953], ["H", 0.606, 0.5498, 0.8508], ["H", 0.9915, 0.9188, 0.9112]]}, "definitions": "The barrier for holes is the channel's valence edge less the insulator's, and that for electrons is the insulator's conduction edge less the channel's. By our own rule, the glass's valence edge passes over one filled level for every 20 anions, which in oxides usually puts it 0.2 to 0.7 eV under the highest, and with nitrogen can put it further. Its conduction edge passes over up to as many empty levels that are spread over fewer than ten atoms.", "run_times": ["r²SCAN and HSE06 on the channel in our DFT code, 2 runs (3 to 12 atoms): 17 to 235 s each on 16 vCPUs (AMD EPYC, Intel Xeon).", "melt, quench and vibrations of the glass with PET-MAD, 6 runs (101 atoms): 1,598 to 2,360 s each on 4 vCPUs (AMD EPYC).", "r²SCAN relaxation of the glass in our DFT code, 6 runs (101 atoms): 128 to 354 s each on 16 vCPUs (AMD EPYC, Intel Xeon).", "levels of the glass in our DFT code, once with HSE06 and twice with dielectric-dependent PBE0, 6 runs (101 atoms): 364 to 923 s each on 16 vCPUs (AMD EPYC, Intel Xeon).", "melt and quench of the film with PET-MAD, 16 runs (156 atoms): 2,751 to 3,419 s each on 4 vCPUs (AMD EPYC).", "relaxation of the sheet on the film with PET-MAD and D3, 16 runs (192 atoms): 539 to 906 s each on 4 vCPUs (AMD EPYC).", "r²SCAN+rVV10 relaxation of the stack in our DFT code, 16 runs (192 atoms): 168 to 335 s each on 16 vCPUs (AMD EPYC, Intel Xeon)."]}